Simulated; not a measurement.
{"formula": "Y10FeCd3", "space_group": "P6_3/mmc", "property": "Bader charges", "method": {"name": "r²SCAN, with Bader's analysis of the density", "program": "our DFT code", "known_error": "In our tests on over 100 crystals, our DFT code's and VASP's mean charges of an element differed by 0.01 e in the median, and by about 0.3 e at most, in perchlorates, where our DFT code's match a calculation with all the electrons."}, "notes": ["Sites are numbered by element in the order of the structure's list, and are given only where an element's atoms differ by 0.05 e or more.", "A Bader charge is not an oxidation state: in a salt it's usually smaller, and in an alloy it also counts how the atoms share the space.", "Our own script averages the atoms' charges, and gives any maximum of the density on a bond between two like atoms of a non-metal or metalloid to those atoms.", "Electrons between the atoms, as in an electride, count as an atom's unless the density has a maximum there.", "The remaining notes are on the crystal's structure and ground state.", "r²SCAN puts the magnetic metals Cr, Fe and Co too low in energy beside many of their compounds, so one that has been made can seem unstable, most of all where that element is among its competing phases.", "r²SCAN can give a metal moments that are too large, or that the real one lacks, and can choose the wrong order."], "values": {"mean_charges_e": {"Y": 0.93, "Fe": -2.97, "Cd": -1.93}, "charges_of_unlike_sites_e": {"Y1": 1.2, "Y2": 0.54, "Y3": 1.08}, "mean_basin_volumes_Å3": {"Y": 24.0, "Fe": 35.3, "Cd": 38.1}, "electrons_outside_the_atoms_per_formula_unit": 0.53}, "structure": {"cell": {"a": 9.626, "c": 9.847}, "sites": [["Y", "2a", 0, 0, 0], ["Y", "6h", 0.5409, 0.0818, 0.25], ["Y", "12k", 0.2107, 0.4214, 0.0632], ["Fe", "2c", "1/3", "2/3", 0.25], ["Cd", "6h", 0.8866, 0.7732, 0.25]], "relaxed_in": "r²SCAN", "starting_structure": "a calculated one from the Materials Cloud three-dimensional crystals database, as copied in the data set Massive Atomic Diversity"}, "ground_state": {"method": "r²SCAN", "program": "our DFT code", "energy_above_hull_meV_per_atom": 15, "magnetic_order": "antiferromagnetic"}, "notes_on_the_results": {"notes": ["The density has maxima away from the nuclei, whose 0.53 electrons per formula unit belong to no atom."]}, "run_times": {"this_property": ["Our DFT code, r²SCAN single point with Bader charges (28 atoms, 5×5×5 k-mesh, spin-polarised): 2.1 min on 16 vCPUs (AMD EPYC)."]}}